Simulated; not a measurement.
{"formula": "Cs2NaVO4", "space_group": "P2_1/m", "property": "dielectric response", "method": {"name": "r²SCAN perturbation theory, at 0 K", "program": "dft", "known_error": "In our tests against measurements, in r²SCAN, electronic permittivities under 5, in transition metals' compounds, were typically 10% off (4 crystals), and static ones under 20 were 4% off (85, mostly measured at room temperature)."}, "notes": ["The indices and the reflectance, at normal incidence, hold well below the gap and above the vibrations, and the polarisability is by Clausius and Mossotti's relation. A single permittivity is a mean over directions, and the single index and the reflectance follow from the mean electronic permittivity. The principal indices are listed lowest first, and the birefringence is their spread.", "Tensors have x along a and y in the plane of a and b, and a Born tensor is that of the atom at its site's listed position, with a row for each direction of the field. An element's sites are numbered in the structure's order.", "The listed frequencies are harmonic, at Γ and transverse, with each degenerate set given once. Stability away from Γ wasn't calculated.", "The remaining notes are on the crystal's structure and ground state.", "In a chromate or an alkali metal's vanadate, the gap in r²SCAN can be too wide, as four were by 15 to 23% in our tests."], "structure": {"cell": {"a": 6.054, "b": 6.164, "c": 8.32, "beta": 92.99}, "sites": [["Cs", "2e", 0.1545, 0.25, 0.1829], ["Cs", "2e", 0.6996, 0.25, 0.4883], ["Na", "2e", 0.6291, 0.25, 0.9743], ["V", "2e", 0.2063, 0.25, 0.7594], ["O", "2e", 0.1987, 0.25, 0.5538], ["O", "2e", 0.9403, 0.25, 0.8229], ["O", "4f", 0.3462, 0.0251, 0.8328]], "relaxed_in": "r²SCAN", "starting_structure": "a measured one from the Crystallography Open Database"}, "values": {"static_permittivity": 8.04, "electronic_permittivity": 2.93, "ionic_permittivity": 5.11, "refractive_index": 1.71, "principal_refractive_indices": [1.698, 1.715, 1.722], "birefringence": 0.023, "reflectance_below_the_gap": 0.069, "electronic_polarisability_Å3_per_formula_unit": 14.5, "static_permittivity_tensor": [[8.8, 0, 0.22], [0, 7.94, 0], [0.22, 0, 7.38]], "electronic_permittivity_tensor": [[2.89, 0, -0.01], [0, 2.94, 0], [-0.01, 0, 2.96]], "born_charges_e": [{"site": "Cs1", "mean": 1.39, "tensor": [[1.17, 0, -0.01], [0, 1.46, 0], [0.03, 0, 1.53]]}, {"site": "Cs2", "mean": 1.32, "tensor": [[1.38, 0, 0.07], [0, 1.36, 0], [0.06, 0, 1.21]]}, {"site": "Na", "mean": 1.2, "tensor": [[1.29, 0, 0.1], [0, 1.08, 0], [0.05, 0, 1.24]]}, {"site": "V", "mean": 2.95, "tensor": [[2.82, 0, -0.03], [0, 2.99, 0], [-0.05, 0, 3.04]]}, {"site": "O1", "mean": -1.72, "tensor": [[-1.14, 0, 0.05], [0, -1.07, 0], [0.04, 0, -2.95]]}, {"site": "O2", "mean": -1.71, "tensor": [[-2.62, 0, 0.46], [0, -1.16, 0], [0.5, 0, -1.36]]}, {"site": "O3", "mean": -1.72, "tensor": [[-1.46, 0.65, -0.32], [0.81, -2.33, 0.55], [-0.31, 0.46, -1.36]]}], "infrared_active_frequencies_cm-1": [59, 61, 79, 88, 90, 105, 116, 127, 155, 193, 220, 227, 313, 335, 350, 375, 393, 787, 812, 816, 837], "permittivity_that_each_adds": [0.6, 0.0, 0.14, 0.8, 0.86, 0.82, 0.0, 0.35, 0.08, 0.27, 0.29, 0.36, 0.0, 0.0, 0.01, 0.05, 0.02, 0.17, 0.14, 0.14, 0.0], "other_optical_frequencies_cm-1": [41, 46, 51, 68, 71, 79, 96, 105, 113, 143, 156, 158, 201, 212, 219, 318, 340, 365, 368, 383, 804, 810, 833, 847], "highest_polar_longitudinal_frequency_cm-1": 876}, "ground_state": {"method": "r²SCAN", "program": "dft", "energy_above_hull_meV_per_atom": 0, "magnetic_order": "none"}, "notes_on_the_results": {"notes": ["Of the 5.11 that the ions add to the mean permittivity, 0.86 comes from the vibration at 90 cm⁻¹ (kinetic energy 38% O, 30% Cs, 17% V and 14% Na), 0.82 from that at 105 cm⁻¹ (39% Cs, 31% O and 21% V) and 0.80 from that at 88 cm⁻¹ (49% Cs, 30% O and 15% V). The lowest vibration that adds 0.1 or more is at 59 cm⁻¹ (87% Cs), and adds 0.60. The polar vibrations' mean frequency, weighted by what each adds and taken over inverse squares, is 99 cm⁻¹.", "The lowest optical vibration's kinetic energy is 84% Cs, and the highest one's 74% O and 26% V.", "The structure's symmetry forbids piezoelectricity."]}, "run_times": {"this_property": ["r²SCAN DFPT Γ-point phonons, permittivity and Born charges with their ground state (16 atoms, 36 k-points, further k-points of its own for the field's response): 29 s on 16 vCPUs (AMD EPYC)."]}}